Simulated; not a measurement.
{"formula": "Sb2TeCl", "space_group": "R-3m", "property": "effective masses", "method": {"name": "r²SCAN+rVV10 without spin–orbit coupling or phonons, as the bare bands' conductivity masses, averaged over each edge's carriers at 300 K", "program": "The DFT code and BoltzTraP2 26.3.1", "known_error": "Our tests don't cover masses that fail their checks, or that are from a gap under 0.1 eV."}, "notes": ["The remaining notes are on the crystal's structure and ground state.", "Without spin–orbit coupling, a narrow gap in r²SCAN+rVV10 of a compound of Sb, Te, Hg or Tl can be too wide as well as too narrow."], "caution": "Some of these results are doubtful; see the notes after them.", "values": {"electron_mass_mₑ": null, "hole_mass_mₑ": null}, "structure": {"cell": {"a": 4.172, "c": 51.402}, "sites": [["Sb", "6c", 0, 0, 0.0649], ["Sb", "6c", 0, 0, 0.182], ["Te", "6c", 0, 0, 0.3019], ["Cl", "6c", 0, 0, 0.4293]], "relaxed_in": "r²SCAN+rVV10", "starting_structure": "a calculated one, made by putting other elements into a structure from the Materials Project or the Crystallography Open Database and relaxing it with the learned potential PET-OMat"}, "ground_state": {"method": "r²SCAN+rVV10", "program": "dft", "energy_above_hull_meV_per_atom": 36, "magnetic_order": "none"}, "notes_on_the_results": {"notes": ["Carrier masses, by BoltzTraP2 on the DFT code's bands in r²SCAN+rVV10 without spin–orbit coupling, whose gap is 0.06 eV. They are averaged over the carriers in all of a band edge's valleys at 300 K, with one relaxation time. Below, k is in the reciprocal axes of the conventional cell. The figures in these notes are only a guide, and aren't given as values.", "Electrons, whose edge lies at the zone-boundary point k = (0, 0, 1.5): 0.15 mₑ in the ab plane and 0.10 along c, with a harmonic mean of 0.13. Their density-of-states mass, with all bands and valleys, is 0.11 mₑ. At the edge's own wavevector, the next band lies 0.59 eV higher. Among the states within 0.1 eV of the edge, that vertical distance falls to about 0.46 eV.", "Holes, whose edge lies at the zone-boundary point k = (0, 0, 1.5): 0.65 mₑ in the ab plane and 0.54 along c, with a harmonic mean of 0.61. Their density-of-states mass, with all bands and valleys, is 1.32 mₑ. At the edge's own wavevector, the next band lies 0.37 eV lower. Among the states within 0.1 eV of the edge, that vertical distance falls to about 0.27 eV.", "With a gap under 0.1 eV the masses are unsure, since a slight error in the levels could close it, or change a light mass greatly.", "The remaining notes are on the crystal's structure and ground state.", "The crystal's relaxation moved far from the starting structure.", "Spin–orbit coupling takes the ground state's density of states at the Fermi level from 0.00 to 0.04 per eV per atom."]}, "run_times": {"this_property": ["r²SCAN+rVV10 single point with band energies (8 atoms, 121 k-points, bands at 28 k-points): 14 s on 4 vCPUs (Intel Xeon).", "r²SCAN+rVV10 single point with band energies, 5 runs (8 atoms, 121 k-points): from 7 s (bands at 171 k-points) to 24 s (bands at 320 k-points) on 16 vCPUs, summing to 78 s.", "BoltzTraP2, band interpolation and Boltzmann transport (8 atoms, 5 bands, 536 irreducible k-points): 9 s on 4 vCPUs (AMD EPYC).", "Together these used 22 vCPU-minutes."]}}